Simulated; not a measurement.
{"material": "amorphous Ti₀.₉Al₀.₁O₁.₉₅ on Ga₂AsSb", "family": "amorphous insulators on silicon, germanium and other cubic channels", "design": {"channel": "Ga2AsSb", "host": "Ti", "guest": "Al", "share": 0.1, "nitrogen": 0}, "what": "one periodic stack of amorphous Ti₀.₉Al₀.₁O₁.₉₅ and Ga₂AsSb(001), with two interfaces", "formula": "Al6Ga48Ti49As20O119Sb20", "method": "A stack is periodic, with two abrupt interfaces on Ga₂AsSb(001), and has no native oxide, interlayer, hydrogen or fixed charge. Both of the channel's faces end in Ga. The insulator has just enough extra anions to take the electrons of the faces' cut bonds. The channel is an unstrained, ordered cell of eight atoms, and not a random alloy. The insulator was melted and quenched between the faces by the learned potential PET-MAD, with every mass set to 25 u, under restraints that keep the channel whole, its back bonds free of anions, the anions apart and the film unpolarised. Then r²SCAN relaxed it for up to about eight steps at one k-point, with the channel's inner planes held, and lined up the two sides by the potentials at their atoms. The insulator's edges are medians over 6 cells of the glass alone, which PET-MAD quenched and r²SCAN relaxed. They are from PBE0 with 1/ε∞ of exact exchange, in one snapshot of PET-MAD's zero-point and 300 K vibrations. The channel's edges are HSE06's at r²SCAN's lattice, with the valence edge raised as spin–orbit coupling raises r²SCAN's. The code is our DFT code, but for the channel's lattice and spin–orbit shift and the glass's ε∞, which are VASP's.", "check_against_measurements": {"summary": "This method failed its check, against internal photoemission from one group on 12 channels and photoemission from seven groups on silicon. Between channels, a change in the insulator's conduction edge over the channel's valence edge was 0.68 eV off (root mean square), where 0.5 was allowed and predicting no change gives 0.70. A change of insulator was 0.69 eV off for electrons, against 0.64, and 0.87 for holes, against 0.92. Without silica, both were about twice as far off as predicting no change. Against internal photoemission, the conduction edges of insulators other than silica lay 0.5 eV too low on silicon, on average, and 0.5 eV too high on germanium. Barriers for holes were 0.7 eV too high on average, and Al₂O₃'s and HfO₂'s on silicon 0.9 to 2.3 eV too high. Nine of the alloy channels weren't compared, SiGe among them. The channel's gap, which the barrier for electrons subtracts, is unchecked, as are the density, the permittivity and the bonds.", "properties": {}}, "caveats": ["The potential feels no long-range field, and it sets where the ions near the interface end up, and so the interface's dipole. Melting eight pairs again in r²SCAN moved their mean barriers by up to 0.7 eV, and the standard errors leave that out.", "A stack has a gap if r²SCAN gives it over 0.3 eV at its one k-point. The others are averaged in, and the mean is unsound if they are the majority.", "By our own rule, a cell is partly crystallised if its cations' strongest Bragg peak is over half a perfect crystal's. Glassy ones have 0.15 to 0.4 of it, and some lie between.", "The hybrid's gaps of these glasses can miss those of real films by about 2 eV either way. Silica's is 9.9 eV against a measured 8.9 (Afanas'ev and Stesmans, 2000)."], "this_stack": {"electron_barrier_ev": 1.064, "hole_barrier_ev": 3.285, "r2scan_gap_at_one_k_point_ev": 1.058}, "mean_of_all_stacks": {"electron_barrier_ev": 1.006, "hole_barrier_ev": 3.342, "percent_with_a_gap": 100.0}, "partly_crystallised": false, "strongest_bragg_peak_of_the_cations": 0.217, "mean_atom_of_the_channel_faces": {"bonds_to_insulator_anions": 2.125, "bonds_to_insulator_cations": 0.188, "bonds_along_the_face": 0.0, "share_with_under_four_bonds": 0.0}, "largest_force_left_ev_angstrom": 0.128, "quench_ps": 14.4, "structure_from_learned_potential": {"lattice_angstrom": [[11.814, 0.0, 0.0], [0.0, 11.814, 0.0], [0.0, 0.0, 34.499]], "sites_fractional": [["Ga", 0.9884, 0.9741, 0.4193], ["Ga", 0.2538, 0.2613, 0.4291], ["Ga", 0.0132, 0.4665, 0.4384], ["Ga", 0.275, 0.7975, 0.4359], ["Ga", 0.4941, 0.9702, 0.4191], ["Ga", 0.7601, 0.3019, 0.4293], ["Ga", 0.4699, 0.4599, 0.4284], ["Ga", 0.7623, 0.7653, 0.4139], ["As", 0.1242, 0.3709, 0.3868], ["Sb", 0.3718, 0.1235, 0.3845], ["As", 0.1329, 0.8696, 0.3844], ["Sb", 0.3651, 0.6282, 0.3921], ["As", 0.6174, 0.3787, 0.3841], ["Sb", 0.8691, 0.1378, 0.3886], ["As", 0.6238, 0.872, 0.3771], ["Sb", 0.8833, 0.6044, 0.386], ["Ga", 0.0077, 0.2474, 0.3432], ["Ga", 0.2383, 0.0, 0.3418], ["Ga", 0.0069, 0.7411, 0.3438], ["Ga", 0.2392, 0.5045, 0.3445], ["Ga", 0.5093, 0.2468, 0.3424], ["Ga", 0.744, 0.009, 0.3418], ["Ga", 0.5006, 0.7391, 0.3422], ["Ga", 0.7381, 0.5036, 0.3422], ["As", 0.125, 0.125, 0.2996], ["Sb", 0.375, 0.375, 0.2996], ["As", 0.125, 0.625, 0.2996], ["Sb", 0.375, 0.875, 0.2996], ["As", 0.625, 0.125, 0.2996], ["Sb", 0.875, 0.375, 0.2996], ["As", 0.625, 0.625, 0.2996], ["Sb", 0.875, 0.875, 0.2996], ["Ga", 0.0087, 0.0, 0.2568], ["Ga", 0.2413, 0.25, 0.2568], ["Ga", 0.0087, 0.5, 0.2568], ["Ga", 0.2413, 0.75, 0.2568], ["Ga", 0.5087, 0.0, 0.2568], ["Ga", 0.7413, 0.25, 0.2568], ["Ga", 0.5087, 0.5, 0.2568], ["Ga", 0.7413, 0.75, 0.2568], ["As", 0.125, 0.375, 0.214], ["Sb", 0.375, 0.125, 0.214], ["As", 0.125, 0.875, 0.214], ["Sb", 0.375, 0.625, 0.214], ["As", 0.625, 0.375, 0.214], ["Sb", 0.875, 0.125, 0.214], ["As", 0.625, 0.875, 0.214], ["Sb", 0.875, 0.625, 0.214], ["Ga", 0.0087, 0.25, 0.1712], ["Ga", 0.2413, 0.0, 0.1712], ["Ga", 0.0087, 0.75, 0.1712], ["Ga", 0.2413, 0.5, 0.1712], ["Ga", 0.5087, 0.25, 0.1712], ["Ga", 0.7413, 0.0, 0.1712], ["Ga", 0.5087, 0.75, 0.1712], ["Ga", 0.7413, 0.5, 0.1712], ["As", 0.125, 0.125, 0.1284], ["Sb", 0.375, 0.375, 0.1284], ["As", 0.125, 0.625, 0.1284], ["Sb", 0.375, 0.875, 0.1284], ["As", 0.625, 0.125, 0.1284], ["Sb", 0.875, 0.375, 0.1284], ["As", 0.625, 0.625, 0.1284], ["Sb", 0.875, 0.875, 0.1284], ["Ga", 0.9999, 0.0116, 0.0867], ["Ga", 0.2384, 0.2502, 0.0853], ["Ga", 0.0126, 0.5029, 0.0861], ["Ga", 0.2373, 0.7502, 0.0834], ["Ga", 0.5121, 0.001, 0.0845], ["Ga", 0.7331, 0.2501, 0.0847], ["Ga", 0.4995, 0.5132, 0.0851], ["Ga", 0.7408, 0.747, 0.0847], ["As", 0.1232, 0.3784, 0.0436], ["Sb", 0.3739, 0.1266, 0.0425], ["As", 0.1104, 0.8856, 0.0454], ["Sb", 0.3657, 0.6288, 0.0365], ["As", 0.614, 0.3835, 0.046], ["Sb", 0.8615, 0.1203, 0.0408], ["As", 0.6253, 0.8729, 0.0412], ["Sb", 0.882, 0.6265, 0.0429], ["Ga", 0.9843, 0.2706, 0.0043], ["Ga", 0.2065, 0.0279, 0.006], ["Ga", 0.982, 0.7826, 1.0], ["Ga", 0.2551, 0.4685, 0.995], ["Ga", 0.4712, 0.2874, 0.0033], ["Ga", 0.7653, 0.9592, 0.995], ["Ga", 0.4744, 0.7932, 0.9991], ["Ga", 0.7558, 0.4815, 0.0059], ["O", 0.59, 0.989, 0.5328], ["O", 0.706, 0.5829, 0.9691], ["O", 0.2885, 0.6959, 0.9253], ["O", 0.4827, 0.7801, 0.6148], ["Ti", 0.0838, 0.131, 0.9412], ["Ti", 0.9358, 0.9921, 0.8791], ["O", 0.3138, 0.064, 0.8804], ["O", 0.9032, 0.0127, 0.569], ["O", 0.4071, 0.0836, 0.6895], ["O", 0.4691, 0.539, 0.9505], ["O", 0.0663, 0.3964, 0.5701], ["Ti", 0.1107, 0.9488, 0.7994], ["Ti", 0.0342, 0.675, 0.4975], ["Ti", 0.623, 0.6838, 0.8475], ["O", 0.0523, 0.1704, 0.5359], ["O", 0.5875, 0.6899, 0.6976], ["O", 0.5142, 0.4047, 0.6897], ["Ti", 0.8727, 0.5838, 0.7825], ["Al", 0.8612, 0.3286, 0.9343], ["Al", 0.3417, 0.9355, 0.8531], ["O", 0.3816, 0.5427, 0.7427], ["O", 0.9861, 0.2596, 0.9483], ["O", 0.6245, 0.2989, 0.7603], ["Ti", 0.656, 0.4279, 0.7933], ["Ti", 0.6971, 0.1533, 0.8499], ["Ti", 0.3306, 0.2016, 0.7069], ["O", 0.1589, 0.524, 0.9582], ["Ti", 0.0898, 0.6405, 0.7164], ["Al", 0.4197, 0.7486, 0.9134], ["O", 0.453, 0.9104, 0.8219], ["Ti", 0.6666, 0.1119, 0.4968], ["O", 0.8664, 0.9089, 0.6694], ["Ti", 0.9661, 0.8692, 0.5559], ["O", 0.2129, 0.2008, 0.4778], ["O", 0.4852, 0.3735, 0.5247], ["O", 0.8693, 0.4335, 0.8958], ["O", 0.0844, 0.7619, 0.9618], ["O", 0.1053, 0.3617, 0.7562], ["O", 0.6624, 0.8206, 0.8293], ["O", 0.1603, 0.9716, 0.6863], ["Al", 0.9137, 0.7811, 0.6516], ["O", 0.2823, 0.4551, 0.8129], ["Ti", 0.8432, 0.7453, 0.9207], ["Ti", 0.6586, 0.3984, 0.7099], ["O", 0.428, 0.1425, 0.5145], ["O", 0.0465, 0.4263, 0.8396], ["O", 0.7422, 0.2653, 0.9107], ["O", 0.9088, 0.6139, 0.8345], ["O", 0.4689, 0.2154, 0.8248], ["Ti", 0.1464, 0.6537, 0.9319], ["O", 0.0528, 0.0238, 0.4647], ["O", 0.7146, 0.6878, 0.8977], ["O", 0.2735, 0.732, 0.5717], ["O", 0.7955, 0.7043, 0.6377], ["Ti", 0.1329, 0.3611, 0.7035], ["O", 0.7777, 0.0172, 0.4844], ["Ti", 0.9992, 0.4316, 0.6154], ["O", 0.3851, 0.5884, 0.6599], ["O", 0.5787, 0.8444, 0.7525], ["O", 0.9609, 0.139, 0.6919], ["O", 0.202, 0.7689, 0.6421], ["Ti", 0.3771, 0.4771, 0.6949], ["Ti", 0.7182, 0.4121, 0.8767], ["Ti", 0.8501, 0.442, 0.5077], ["O", 0.5507, 0.0383, 0.4637], ["O", 0.6921, 0.3102, 0.8364], ["O", 0.2048, 0.7671, 0.484], ["O", 0.291, 0.3433, 0.6831], ["O", 0.6914, 0.5313, 0.8385], ["O", 0.0054, 0.591, 0.7574], ["O", 0.3586, 0.3648, 0.9746], ["O", 0.7694, 0.6839, 0.7622], ["O", 0.3967, 0.2436, 0.7509], ["O", 0.0652, 0.3988, 0.4845], ["O", 0.9455, 0.6351, 0.9174], ["O", 0.1025, 0.9425, 0.5413], ["Ti", 0.5601, 0.5063, 0.5179], ["Ti", 0.7295, 0.9785, 0.5614], ["O", 0.7108, 0.7665, 0.4656], ["O", 0.9234, 0.253, 0.6078], ["Ti", 0.6214, 0.6889, 0.749], ["O", 0.7424, 0.1403, 0.5483], ["O", 0.8872, 0.3101, 0.531], ["O", 0.8489, 0.8365, 0.9704], ["O", 0.6212, 0.9746, 0.6867], ["O", 0.8713, 0.8759, 0.4311], ["O", 0.0826, 0.5684, 0.6168], ["O", 0.5992, 0.1066, 0.8849], ["Ti", 0.8112, 0.8627, 0.4835], ["O", 0.8019, 0.8496, 0.5408], ["O", 0.378, 0.9019, 0.9793], ["Ti", 0.1381, 0.0733, 0.5017], ["Ti", 0.9783, 0.5386, 0.8708], ["O", 0.4748, 0.0942, 0.9475], ["Ti", 0.1512, 0.3775, 0.8061], ["O", 0.8881, 0.8479, 0.885], ["Ti", 0.7429, 0.9825, 0.6547], ["O", 0.4943, 0.623, 0.5454], ["O", 0.0884, 0.7326, 0.5473], ["O", 0.5279, 0.749, 0.9503], ["O", 0.7122, 0.4799, 0.5238], ["Al", 0.4638, 0.3989, 0.9331], ["O", 0.0585, 0.0156, 0.7579], ["O", 0.81, 0.4457, 0.7797], ["O", 0.1874, 0.7549, 0.7257], ["O", 0.5352, 0.6588, 0.7975], ["O", 0.9314, 0.5733, 0.5148], ["O", 0.9776, 0.0291, 0.9273], ["O", 0.6194, 0.5133, 0.7508], ["O", 0.2728, 0.9878, 0.5063], ["O", 0.6876, 0.2409, 0.4714], ["Ti", 0.1067, 0.3232, 0.5267], ["Ti", 0.1769, 0.7202, 0.8355], ["O", 0.9955, 0.6959, 0.6818], ["O", 0.403, 0.8559, 0.5331], ["O", 0.6054, 0.4551, 0.9062], ["O", 0.0822, 0.7972, 0.8025], ["Ti", 0.1976, 0.1223, 0.8538], ["O", 0.7406, 0.5085, 0.6861], ["O", 0.2298, 0.8367, 0.86], ["O", 0.2333, 0.2537, 0.8266], ["O", 0.298, 0.6705, 0.8087], ["O", 0.762, 0.2938, 0.6923], ["Ti", 0.5967, 0.6068, 0.9351], ["O", 0.1743, 0.5119, 0.7009], ["Ti", 0.1273, 0.7048, 0.6026], ["O", 0.958, 0.811, 0.4978], ["O", 0.1286, 0.1871, 0.8945], ["O", 0.061, 0.613, 0.4509], ["Ti", 0.3727, 0.2863, 0.5062], ["O", 0.2184, 0.0354, 0.9509], ["O", 0.5021, 0.6707, 0.8793], ["O", 0.2481, 0.0085, 0.8126], ["O", 0.0183, 0.361, 0.6665], ["O", 0.6487, 0.0799, 0.8065], ["O", 0.8576, 0.48, 0.6106], ["O", 0.1189, 0.6208, 0.8746], ["Ti", 0.7492, 0.5645, 0.6378], ["Ti", 0.8744, 0.2276, 0.6638], ["Ti", 0.4022, 0.5668, 0.7933], ["O", 0.4123, 0.8896, 0.8986], ["Ti", 0.2279, 0.8408, 0.5295], ["O", 0.8448, 0.375, 0.9824], ["O", 0.2597, 0.3304, 0.5367], ["O", 0.9902, 0.8023, 0.6059], ["Ti", 0.8987, 0.183, 0.5623], ["Ti", 0.3863, 0.341, 0.8386], ["O", 0.7775, 0.1244, 0.6428], ["Ti", 0.4924, 0.9609, 0.7117], ["Ti", 0.2392, 0.8444, 0.6865], ["O", 0.8552, 0.4133, 0.4529], ["Ti", 0.4287, 0.7417, 0.5682], ["O", 0.3946, 0.892, 0.4512], ["O", 0.0998, 0.1458, 0.996], ["Ti", 0.513, 0.6723, 0.6519], ["O", 0.8305, 0.0838, 0.8602], ["O", 0.3724, 0.3493, 0.4526], ["O", 0.3936, 0.8533, 0.6938], ["O", 0.54, 0.5318, 0.4681], ["Ti", 0.3686, 0.9943, 0.9371], ["O", 0.7071, 0.0576, 0.9593], ["O", 0.3976, 0.3601, 0.8887], ["O", 0.1757, 0.1901, 0.7122], ["O", 0.0555, 0.0241, 0.8445], ["Al", 0.0792, 0.0716, 0.7113], ["Ti", 0.5805, 0.9277, 0.7989], ["O", 0.4911, 0.4405, 0.8145], ["Ti", 0.4448, 0.9915, 0.5034], ["O", 0.4979, 0.0401, 0.7589], ["Ti", 0.5225, 0.1857, 0.7772], ["Ti", 0.6173, 0.1547, 0.935], ["O", 0.6902, 0.9328, 0.6074], ["O", 0.5543, 0.2929, 0.9566], ["O", 0.5999, 0.5778, 0.6238]]}, "structure_after_r2scan": {"lattice_angstrom": [[11.814, 0.0, 0.0], [0.0, 11.814, 0.0], [0.0, 0.0, 34.499]], "sites_fractional": [["Ga", 0.9946, 0.9699, 0.4192], ["Ga", 0.2618, 0.2562, 0.4305], ["Ga", 0.019, 0.4609, 0.4366], ["Ga", 0.285, 0.7938, 0.4352], ["Ga", 0.5019, 0.9664, 0.4189], ["Ga", 0.7668, 0.2947, 0.4295], ["Ga", 0.4781, 0.4549, 0.4274], ["Ga", 0.766, 0.7611, 0.4137], ["As", 0.1323, 0.3651, 0.387], ["Sb", 0.3765, 0.1189, 0.3854], ["As", 0.1388, 0.8668, 0.3843], ["Sb", 0.3706, 0.6232, 0.3923], ["As", 0.6239, 0.3734, 0.3839], ["Sb", 0.8754, 0.1337, 0.3889], ["As", 0.6296, 0.8689, 0.3767], ["Sb", 0.8868, 0.6012, 0.3861], ["Ga", 0.0098, 0.2471, 0.3429], ["Ga", 0.24, 0.0007, 0.3417], ["Ga", 0.0084, 0.7412, 0.3436], ["Ga", 0.2406, 0.5043, 0.3443], ["Ga", 0.5096, 0.2457, 0.3423], ["Ga", 0.7463, 0.0101, 0.3416], ["Ga", 0.5017, 0.7383, 0.342], ["Ga", 0.7398, 0.5031, 0.3419], ["As", 0.125, 0.125, 0.2996], ["Sb", 0.375, 0.375, 0.2996], ["As", 0.125, 0.625, 0.2996], ["Sb", 0.375, 0.875, 0.2996], ["As", 0.625, 0.125, 0.2996], ["Sb", 0.875, 0.375, 0.2996], ["As", 0.625, 0.625, 0.2996], ["Sb", 0.875, 0.875, 0.2996], ["Ga", 0.0087, 0.0, 0.2568], ["Ga", 0.2413, 0.25, 0.2568], ["Ga", 0.0087, 0.5, 0.2568], ["Ga", 0.2413, 0.75, 0.2568], ["Ga", 0.5087, 0.0, 0.2568], ["Ga", 0.7413, 0.25, 0.2568], ["Ga", 0.5087, 0.5, 0.2568], ["Ga", 0.7413, 0.75, 0.2568], ["As", 0.125, 0.375, 0.214], ["Sb", 0.375, 0.125, 0.214], ["As", 0.125, 0.875, 0.214], ["Sb", 0.375, 0.625, 0.214], ["As", 0.625, 0.375, 0.214], ["Sb", 0.875, 0.125, 0.214], ["As", 0.625, 0.875, 0.214], ["Sb", 0.875, 0.625, 0.214], ["Ga", 0.0087, 0.25, 0.1712], ["Ga", 0.2413, 0.0, 0.1712], ["Ga", 0.0087, 0.75, 0.1712], ["Ga", 0.2413, 0.5, 0.1712], ["Ga", 0.5087, 0.25, 0.1712], ["Ga", 0.7413, 0.0, 0.1712], ["Ga", 0.5087, 0.75, 0.1712], ["Ga", 0.7413, 0.5, 0.1712], ["As", 0.125, 0.125, 0.1284], ["Sb", 0.375, 0.375, 0.1284], ["As", 0.125, 0.625, 0.1284], ["Sb", 0.375, 0.875, 0.1284], ["As", 0.625, 0.125, 0.1284], ["Sb", 0.875, 0.375, 0.1284], ["As", 0.625, 0.625, 0.1284], ["Sb", 0.875, 0.875, 0.1284], ["Ga", 0.0025, 0.0092, 0.0871], ["Ga", 0.2392, 0.2495, 0.0858], ["Ga", 0.014, 0.5026, 0.0862], ["Ga", 0.239, 0.7478, 0.0837], ["Ga", 0.5139, 0.0, 0.0848], ["Ga", 0.7346, 0.2476, 0.0852], ["Ga", 0.5009, 0.5122, 0.0854], ["Ga", 0.7423, 0.7459, 0.0851], ["As", 0.1249, 0.3773, 0.0434], ["Sb", 0.3768, 0.127, 0.043], ["As", 0.1142, 0.8841, 0.0453], ["Sb", 0.3675, 0.6259, 0.0364], ["As", 0.6167, 0.3816, 0.0464], ["Sb", 0.8642, 0.1175, 0.0413], ["As", 0.6282, 0.8715, 0.0413], ["Sb", 0.8855, 0.6276, 0.0429], ["Ga", 0.9842, 0.2701, 0.005], ["Ga", 0.2114, 0.028, 0.0075], ["Ga", 0.9881, 0.7814, 0.9997], ["Ga", 0.2583, 0.4663, 0.9952], ["Ga", 0.4744, 0.2868, 0.004], ["Ga", 0.7703, 0.9564, 0.9956], ["Ga", 0.4798, 0.7876, 0.9998], ["Ga", 0.7617, 0.4786, 0.0077], ["O", 0.6029, 0.9814, 0.5328], ["O", 0.7108, 0.5764, 0.9698], ["O", 0.2967, 0.6947, 0.9251], ["O", 0.4982, 0.7605, 0.6148], ["Ti", 0.0908, 0.1292, 0.9427], ["Ti", 0.9467, 0.9889, 0.8811], ["O", 0.3209, 0.0619, 0.8821], ["O", 0.9178, 0.0015, 0.5682], ["O", 0.4261, 0.0731, 0.6898], ["O", 0.4745, 0.5365, 0.9506], ["O", 0.0823, 0.3742, 0.569], ["Ti", 0.126, 0.9424, 0.8019], ["Ti", 0.0518, 0.6658, 0.497], ["Ti", 0.6329, 0.6795, 0.8483], ["O", 0.0649, 0.1613, 0.5356], ["O", 0.5974, 0.6796, 0.6972], ["O", 0.536, 0.3933, 0.6902], ["Ti", 0.8869, 0.5819, 0.7816], ["Al", 0.8677, 0.3281, 0.9352], ["Al", 0.3531, 0.9365, 0.8537], ["O", 0.3983, 0.5326, 0.7419], ["O", 0.9897, 0.2548, 0.9488], ["O", 0.6422, 0.2933, 0.7613], ["Ti", 0.6692, 0.4251, 0.7943], ["Ti", 0.7077, 0.1504, 0.8523], ["Ti", 0.3478, 0.1891, 0.7073], ["O", 0.1639, 0.5221, 0.9576], ["Ti", 0.1035, 0.6254, 0.7145], ["Al", 0.4286, 0.747, 0.9139], ["O", 0.4662, 0.9113, 0.8229], ["Ti", 0.6788, 0.1019, 0.4967], ["O", 0.8816, 0.8941, 0.6687], ["Ti", 0.98, 0.8581, 0.5549], ["O", 0.217, 0.1976, 0.4795], ["O", 0.508, 0.3657, 0.5244], ["O", 0.8772, 0.4319, 0.8961], ["O", 0.0898, 0.7601, 0.9613], ["O", 0.1181, 0.3511, 0.7561], ["O", 0.6746, 0.8151, 0.8294], ["O", 0.1713, 0.9575, 0.6884], ["Al", 0.929, 0.7679, 0.6496], ["O", 0.2935, 0.449, 0.8119], ["Ti", 0.8511, 0.7433, 0.9208], ["Ti", 0.6801, 0.3911, 0.7105], ["O", 0.4383, 0.1358, 0.5138], ["O", 0.0562, 0.426, 0.8389], ["O", 0.7482, 0.2658, 0.9115], ["O", 0.9174, 0.6136, 0.8338], ["O", 0.4779, 0.2091, 0.8246], ["Ti", 0.1541, 0.6524, 0.9317], ["O", 0.0619, 0.0154, 0.4651], ["O", 0.7222, 0.6841, 0.8984], ["O", 0.2906, 0.7156, 0.5703], ["O", 0.8099, 0.6918, 0.6359], ["Ti", 0.15, 0.3471, 0.7034], ["O", 0.7911, 0.0076, 0.4849], ["Ti", 0.0209, 0.4157, 0.6141], ["O", 0.4029, 0.5697, 0.6589], ["O", 0.5877, 0.8358, 0.7536], ["O", 0.9774, 0.1277, 0.6931], ["O", 0.2182, 0.7583, 0.641], ["Ti", 0.3971, 0.4615, 0.6948], ["Ti", 0.725, 0.4073, 0.8781], ["Ti", 0.8709, 0.433, 0.5072], ["O", 0.5631, 0.0296, 0.4638], ["O", 0.7011, 0.3063, 0.8371], ["O", 0.2177, 0.7598, 0.4838], ["O", 0.309, 0.3298, 0.6833], ["O", 0.7008, 0.5263, 0.8392], ["O", 0.0211, 0.5826, 0.7571], ["O", 0.3626, 0.3631, 0.9745], ["O", 0.7817, 0.6792, 0.7611], ["O", 0.415, 0.2371, 0.7504], ["O", 0.0679, 0.3896, 0.4843], ["O", 0.9531, 0.6331, 0.9169], ["O", 0.1172, 0.9338, 0.5411], ["Ti", 0.5804, 0.4993, 0.5161], ["Ti", 0.744, 0.9681, 0.5603], ["O", 0.7211, 0.7585, 0.4663], ["O", 0.9372, 0.2368, 0.6086], ["Ti", 0.6326, 0.6813, 0.7487], ["O", 0.7567, 0.1291, 0.5486], ["O", 0.8939, 0.3003, 0.532], ["O", 0.8532, 0.8325, 0.9698], ["O", 0.635, 0.9514, 0.6861], ["O", 0.8816, 0.8661, 0.4312], ["O", 0.1035, 0.5532, 0.6148], ["O", 0.6062, 0.1048, 0.886], ["Ti", 0.8247, 0.8524, 0.4829], ["O", 0.8169, 0.838, 0.5407], ["O", 0.3829, 0.8943, 0.9791], ["Ti", 0.1483, 0.0628, 0.5019], ["Ti", 0.9864, 0.5375, 0.8703], ["O", 0.4815, 0.089, 0.95], ["Ti", 0.1611, 0.3728, 0.8061], ["O", 0.8966, 0.8454, 0.8848], ["Ti", 0.7567, 0.9658, 0.6541], ["O", 0.5142, 0.6151, 0.5445], ["O", 0.1056, 0.7249, 0.5469], ["O", 0.5364, 0.7457, 0.9509], ["O", 0.7323, 0.4767, 0.5215], ["Al", 0.468, 0.3963, 0.9335], ["O", 0.073, 0.0094, 0.7604], ["O", 0.823, 0.4445, 0.7801], ["O", 0.2009, 0.7376, 0.725], ["O", 0.5483, 0.6503, 0.7974], ["O", 0.9517, 0.565, 0.5163], ["O", 0.9876, 0.022, 0.9295], ["O", 0.6334, 0.5061, 0.7507], ["O", 0.2852, 0.9792, 0.5056], ["O", 0.6959, 0.2321, 0.4716], ["Ti", 0.1269, 0.3106, 0.5231], ["Ti", 0.1923, 0.7151, 0.8355], ["O", 0.0096, 0.6805, 0.6796], ["O", 0.4153, 0.8497, 0.534], ["O", 0.6101, 0.4527, 0.9063], ["O", 0.0982, 0.7899, 0.8023], ["Ti", 0.2045, 0.1202, 0.8559], ["O", 0.7616, 0.5028, 0.6871], ["O", 0.2413, 0.8355, 0.8589], ["O", 0.2415, 0.2509, 0.8278], ["O", 0.3137, 0.665, 0.8089], ["O", 0.7831, 0.2868, 0.6928], ["Ti", 0.6033, 0.6032, 0.9358], ["O", 0.1898, 0.4975, 0.7006], ["Ti", 0.1454, 0.6917, 0.6012], ["O", 0.9735, 0.8014, 0.4977], ["O", 0.1382, 0.1878, 0.8962], ["O", 0.0766, 0.6026, 0.4509], ["Ti", 0.3928, 0.2838, 0.5058], ["O", 0.2245, 0.0331, 0.9523], ["O", 0.5101, 0.6694, 0.8792], ["O", 0.2614, 0.0087, 0.8137], ["O", 0.04, 0.3459, 0.6654], ["O", 0.6621, 0.0744, 0.8087], ["O", 0.8784, 0.4647, 0.6109], ["O", 0.1264, 0.6202, 0.8744], ["Ti", 0.7707, 0.5499, 0.6374], ["Ti", 0.8904, 0.2126, 0.6637], ["Ti", 0.4147, 0.559, 0.7927], ["O", 0.4208, 0.8879, 0.8991], ["Ti", 0.2424, 0.8321, 0.529], ["O", 0.8518, 0.3723, 0.9836], ["O", 0.2778, 0.3359, 0.534], ["O", 0.0067, 0.7894, 0.6049], ["Ti", 0.9124, 0.1729, 0.5617], ["Ti", 0.3958, 0.3351, 0.8383], ["O", 0.7888, 0.1104, 0.6453], ["Ti", 0.5077, 0.9483, 0.7124], ["Ti", 0.2508, 0.831, 0.6865], ["O", 0.8649, 0.4039, 0.4531], ["Ti", 0.4444, 0.7311, 0.5671], ["O", 0.4062, 0.8856, 0.4518], ["O", 0.1053, 0.1462, 0.9969], ["Ti", 0.5324, 0.6509, 0.6503], ["O", 0.8423, 0.0852, 0.8637], ["O", 0.3836, 0.3431, 0.4532], ["O", 0.4024, 0.8451, 0.6968], ["O", 0.5532, 0.5235, 0.4669], ["Ti", 0.374, 0.99, 0.9385], ["O", 0.7135, 0.0582, 0.9605], ["O", 0.4054, 0.3553, 0.8884], ["O", 0.1931, 0.1773, 0.7137], ["O", 0.0673, 0.0187, 0.8466], ["Al", 0.0947, 0.0608, 0.7133], ["Ti", 0.5937, 0.9236, 0.7997], ["O", 0.5023, 0.4348, 0.8147], ["Ti", 0.4554, 0.9842, 0.5029], ["O", 0.5199, 0.0353, 0.7585], ["Ti", 0.5399, 0.1806, 0.7778], ["Ti", 0.6201, 0.1522, 0.9365], ["O", 0.7053, 0.9206, 0.6066], ["O", 0.5588, 0.2911, 0.9572], ["O", 0.6207, 0.5542, 0.6238]]}, "definitions": "The barrier for holes is the channel's valence edge less the insulator's, and that for electrons is the insulator's conduction edge less the channel's. By our own rule, the glass's valence edge passes over one filled level for every 20 anions, which in oxides usually puts it 0.2 to 0.7 eV under the highest, and with nitrogen can put it further. Its conduction edge passes over up to as many empty levels that are spread over fewer than ten atoms.", "run_times": ["r²SCAN and HSE06 on the channel's crystal in our DFT code (8 atoms): 91 s on 16 vCPUs (AMD EPYC).", "melt, quench and vibrations of the glass with PET-MAD, 6 runs (106 atoms): 2,330 to 3,290 s each on 4 vCPUs (AMD EPYC).", "r²SCAN relaxation of the glass in our DFT code, 6 runs (106 atoms): 191 to 702 s each on 16 vCPUs (AMD EPYC, Intel Xeon).", "levels of the glass in our DFT code, once with HSE06 and twice with dielectric-dependent PBE0, 6 runs (106 atoms): 245 to 395 s each on 16 vCPUs (AMD EPYC).", "melt and quench of the insulator on the channel with PET-MAD, 10 runs (262 atoms): 680 to 1,458 s each on 16 vCPUs (AMD EPYC, Intel Xeon).", "r²SCAN relaxation of the stack in our DFT code, 10 runs (262 atoms): 291 to 994 s each on 16 vCPUs (AMD EPYC, Intel Xeon)."]}